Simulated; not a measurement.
{"conductor": "W (bcc)", "boundary": "Σ13 (431)[-111] symmetric tilt boundary", "disorientation_deg": 27.8, "guest": "B", "series": ["The resistance that guests add to the Σ13 (431)[-111] symmetric tilt boundary of W (bcc)", "The resistance that B adds to conductors' grain boundaries"], "method": "Landauer transmission at zero bias between two semi-infinite perfect crystals, from plane-wave PAW DFT in our DFT code, in r²SCAN, PBEsol, LAK (the meta-GGA of Lebeda, Aschebrock and Kümmel) and PBEsol+SOC (with spin–orbit coupling), all on one structure. The junction's potential comes from a slab of 79 atoms, with about 15 Å or more of each crystal, k-points that span 38 Å or more, a Gaussian smearing of 0.1 eV and no search for lower electronic states. Each crystal's potential comes from a bulk run of its own. The plane waves fade out smoothly around 330 eV in r²SCAN, 330 eV in PBEsol, 570 eV in LAK and 330 eV in PBEsol+SOC. The conductance per area, G, is averaged over the electrons' energies at 300 K, with the atoms at rest, and is summed over 1,356 inequivalent k-points in r²SCAN, which the program refined. With G₁ and G₂ the perfect crystals' ballistic conductances, the specific resistance is 1/G − (1/G₁ + 1/G₂)/2, a formula that takes the arriving electrons' directions to be randomised. 1 fΩ m² is 10⁻¹⁵ Ω m². Those sizes and methods are of the cell with 3.91 guests per nm². The clean boundary has the same cutoffs, in its own repeat.", "structure_found_by": "The clean boundary is flat, ordered and at 0 K. 2,739 trials on interatomic potentials, ranked by the learned potential PET-MAD, proposed its forms. r²SCAN relaxed the best in a periodic bicrystal, whose boundaries are about 13 Å apart, and this is the lowest that ended soundly, or the simplest that ties with it. It was then set between two perfect crystals at r²SCAN's lattice, which were held at the offset of that bicrystal's grains, and r²SCAN relaxed the 19 Å between them again, in a slab with about 7 Å or more of each. At 0.98 guests per nm², a learned potential proposed the guest's sites, r²SCAN relaxed 5 of them, and the lowest sound one was taken. Each denser cell starts from that site in a smaller repeat, with no new search, so it needn't be the lowest form at its coverage, and whether it would form wasn't calculated. Every cell was relaxed as a bicrystal with guests at one of its two boundaries, whose grains could part and slide, and then between perfect crystals as the clean one was. The guests are an ordered array, and not a random one. The dilute guest had no moment over 0.1 μB, so no cell has spin.", "tests": "On 15 ordered grain boundaries in 11 conductors, 25 Å of each crystal in the slab changed the resistance by at most 0.5%. Relaxing a region about 10 Å thicker around each of those boundaries changed its resistance by at most 2%. As a second code, SIESTA with TBtrans repeated 200 of our smaller ordered boundaries in PBEsol, on the same structures and by the same formula. Of those, 95 had a guest, and 183 were drawn at random. It gave no result on 2 more. Our DFT code's whole resistance differed from SIESTA's by a median 1.3%, and by at most 20%. In seven null tests, in which the guest was the host's own atom in a shaken supercell, the resistance came within 1.5% of the clean boundary's, and our margin for a real change is twice that. Without the refined run, what the guests add in the main method moved by a median 0.2% of the clean boundary's resistance, and by at most 3%, in 51 cells of 19 cases. A null test at copper's coherent twin was then 3.6% off, so without that run the margin is 7% at a boundary that reflects under a tenth.", "lab_check": "We found no usable measurement of what a known amount of an impurity adds to a boundary's resistance. On elemental metals' clean boundaries this method missed its lab check, as in earlier studies, since real polycrystals resisted up to several times as much.", "the_dilute_site": {"about": "In r²SCAN, PBEsol and RPBE, on r²SCAN's structures, scaled to each method's lattice, at a fixed length and at 0 K. A negative energy favours the boundary over the guest's lowest site in the bulk. In 20 tests, twice the area moved such an energy by about 0.04 eV on average (3 to 6% of the mean size), and by 0.2 eV at most. The lab check above isn't of these energies.", "sort": "an added atom", "distance_from_the_boundary's_plane_A": 0.61, "segregation_energy_eV": {"r²SCAN": -3.31, "PBEsol": -3.23, "RPBE": -2.99}}, "by_coverage": [{"guests_per_nm2": 0.98, "guests'_spacing_along_their_rows_and_between_those_A": [10.4, 9.8], "doubts": ["Some of these results are doubtful; see the notes after them."], "results": {"r²SCAN": {"specific_resistance_fOhm_m2": 1.45, "conductance_per_fOhm_m2": 0.3752, "perfect_crystal's_ballistic_conductance_per_fOhm_m2": 0.825, "percent_of_channels_reflected": 54.5, "program's_estimate_of_the_k_sum's_error_in_the_conductance_percent": 0.7}, "PBEsol": {"specific_resistance_fOhm_m2": 1.31, "conductance_per_fOhm_m2": 0.4144, "perfect_crystal's_ballistic_conductance_per_fOhm_m2": 0.908, "percent_of_channels_reflected": 54.3, "program's_estimate_of_the_k_sum's_error_in_the_conductance_percent": 0.8}, "LAK": {"specific_resistance_fOhm_m2": 1.75, "conductance_per_fOhm_m2": 0.3179, "perfect_crystal's_ballistic_conductance_per_fOhm_m2": 0.718, "percent_of_channels_reflected": 55.7, "program's_estimate_of_the_k_sum's_error_in_the_conductance_percent": 0.8}, "PBEsol+SOC": {"specific_resistance_fOhm_m2": 1.54, "conductance_per_fOhm_m2": 0.3523, "perfect_crystal's_ballistic_conductance_per_fOhm_m2": 0.768, "percent_of_channels_reflected": 54.1, "program's_estimate_of_the_k_sum's_error_in_the_conductance_percent": 0.9}}, "clean_boundary's_specific_resistance_fOhm_m2": {"r²SCAN": 1.48, "PBEsol": 1.32, "LAK": 1.9, "PBEsol+SOC": 1.54}, "added_resistance_fOhm_m2": {"r²SCAN": -0.03, "PBEsol": -0.01, "LAK": -0.14, "PBEsol+SOC": -0.01}, "added_as_percent_of_the_clean": {"r²SCAN": -2, "PBEsol": -1, "LAK": -8, "PBEsol+SOC": -1}, "agreement": "The change is within our margin of 3% in some of the methods.", "in_r²SCAN": {"guest's_neighbours_within_1.25_times_its_shortest_bonds_A": {"W": [2.23, 2.26, 2.29, 2.37, 2.37, 2.38, 2.42]}, "widening_over_the_clean_boundary_A": 0.03, "grains'_slide_from_the_start_A": 0.22, "largest_change_in_a_distance_under_3.5_A_from_the_start_A": 0.15, "guest's_Bader_charge_e": -1.06}, "notes_on_the_results": {"doubts": ["The methods differ by more than twofold on what the guest adds, so its size is unsettled.", "In r²SCAN and PBEsol and LAK and PBEsol+SOC this cell or the clean one lacks the second, refined self-consistent run, so their difference is less sure.", "In the transmission's longer slab r²SCAN leaves a force of 0.11 eV/Å on a relaxed atom."]}}, {"guests_per_nm2": 3.91, "guests'_spacing_along_their_rows_and_between_those_A": [2.7, 9.3], "doubts": ["Some of these results are doubtful; see the notes after them."], "results": {"r²SCAN": {"specific_resistance_fOhm_m2": 1.42, "conductance_per_fOhm_m2": 0.3798, "perfect_crystal's_ballistic_conductance_per_fOhm_m2": 0.823, "percent_of_channels_reflected": 53.8, "program's_estimate_of_the_k_sum's_error_in_the_conductance_percent": 0.7}, "PBEsol": {"specific_resistance_fOhm_m2": 1.29, "conductance_per_fOhm_m2": 0.4171, "perfect_crystal's_ballistic_conductance_per_fOhm_m2": 0.906, "percent_of_channels_reflected": 54.0, "program's_estimate_of_the_k_sum's_error_in_the_conductance_percent": 0.7}, "LAK": {"specific_resistance_fOhm_m2": 1.62, "conductance_per_fOhm_m2": 0.3324, "perfect_crystal's_ballistic_conductance_per_fOhm_m2": 0.718, "percent_of_channels_reflected": 53.7, "program's_estimate_of_the_k_sum's_error_in_the_conductance_percent": 0.7}, "PBEsol+SOC": {"specific_resistance_fOhm_m2": 1.47, "conductance_per_fOhm_m2": 0.3605, "perfect_crystal's_ballistic_conductance_per_fOhm_m2": 0.769, "percent_of_channels_reflected": 53.1, "program's_estimate_of_the_k_sum's_error_in_the_conductance_percent": 0.7}}, "clean_boundary's_specific_resistance_fOhm_m2": {"r²SCAN": 1.48, "PBEsol": 1.32, "LAK": 1.9, "PBEsol+SOC": 1.54}, "added_resistance_fOhm_m2": {"r²SCAN": -0.06, "PBEsol": -0.02, "LAK": -0.28, "PBEsol+SOC": -0.07}, "added_as_percent_of_the_clean": {"r²SCAN": -4, "PBEsol": -2, "LAK": -15, "PBEsol+SOC": -5}, "agreement": "The change is within our margin of 3% in some of the methods.", "in_r²SCAN": {"guest's_neighbours_within_1.25_times_its_shortest_bonds_A": {"W": [2.3, 2.31, 2.31, 2.32, 2.36, 2.44, 2.52], "B": [2.74, 2.74]}, "widening_over_the_clean_boundary_A": 0.13, "grains'_slide_from_the_start_A": 0.45, "largest_change_in_a_distance_under_3.5_A_from_the_start_A": 0.3, "guest's_Bader_charge_e": -0.92}, "notes_on_the_results": {"doubts": ["From its start at the searched site the grains slid by 0.5 Å, and neighbours' distances changed by up to 0.3 Å. So the boundary has changed its form, and the added resistance includes that.", "The methods differ by more than twofold on what the guest adds, so its size is unsettled.", "In r²SCAN and PBEsol and LAK and PBEsol+SOC this cell or the clean one lacks the second, refined self-consistent run, so their difference is less sure.", "In the transmission's longer slab r²SCAN leaves a force of 0.12 eV/Å on a relaxed atom."]}}], "the_boundary": {"about": "In r²SCAN, for the clean boundary in the periodic bicrystal. A bond joins atoms within 3.83 Å. An atom is disturbed if its neighbours lie, as a root mean square, over a tenth of the shortest bond from their places in either grain.", "lattice_constants_A": [3.169, 3.169, 3.169], "energy_J_m2": 2.544, "excess_volume_A3_per_A2": 0.31, "repeat's_area_A2": 25.6, "the_boundary's_plane_is": "a glide plane", "disturbed_atoms_per_nm2": 31.2, "net_bonds_missing_per_nm2": 7.8, "shortest_distances_A": {"bicrystal": {"W–W": 2.54}, "bulk": {"W–W": 2.74}}}, "structure_at_3.91_guests_per_nm2": {"guest's_place_among_the_atoms_between_counted_from_0": 15, "repeat_in_the_plane_A": [[2.7444, 0.0, 0.0], [0.9148, 9.3292, 0.0]], "lower_crystal": {"fills_the_heights_below_A": 3.266, "vectors_A": [[2.7444, 0.0, 0.0], [0.9148, 9.3292, 0.0], [-0.9148, 2.5117, 0.6215]], "atoms_A": [["W", 2.516, 3.6, 6.684]]}, "atoms_between_A": [["W", 2.522, 0.368, 3.577], ["W", 1.596, 2.875, 4.194], ["W", 0.683, 5.384, 4.812], ["W", 2.515, 7.9, 5.44], ["W", 0.687, 1.084, 6.065], ["W", 2.512, 3.591, 6.685], ["W", 1.61, 6.106, 7.292], ["W", 3.441, 8.631, 7.932], ["W", 1.596, 1.797, 8.572], ["W", 0.663, 4.294, 9.155], ["W", 2.543, 6.838, 9.736], ["W", 0.755, 0.033, 10.461], ["W", 2.429, 2.456, 11.083], ["W", 1.581, 5.054, 11.561], ["W", 0.853, 7.575, 12.198], ["B", 2.835, 5.734, 13.37], ["W", 0.414, 3.399, 13.434], ["W", 1.218, 0.759, 13.654], ["W", 2.915, 7.624, 14.688], ["W", 1.28, 5.135, 15.265], ["W", 2.16, 2.562, 15.792], ["W", 0.291, 0.13, 16.388], ["W", 2.119, 6.926, 17.122], ["W", 3.065, 4.385, 17.691], ["W", 1.225, 1.886, 18.29], ["W", 3.041, 8.722, 18.918], ["W", 1.217, 6.189, 19.568], ["W", 2.132, 3.674, 20.174], ["W", 0.306, 1.169, 20.789], ["W", 2.129, 7.993, 21.415], ["W", 3.056, 5.477, 22.039]], "upper_crystal": {"fills_the_heights_above_A": 22.346, "vectors_A": [[-2.7444, 0.0, 0.0], [-0.9148, -9.3292, 0.0], [0.9148, -2.5117, 0.6215]], "atoms_A": [["W", 3.049, 8.708, 18.928]]}}, "run_times": ["r²SCAN relaxation between two leads, in our DFT code (52 atoms): 14 s on one H200.", "r²SCAN relaxation of a bicrystal and its third vector, in our DFT code (161 atoms): 21 s on one H100.", "r²SCAN relaxation of a bicrystal and its third vector, in our DFT code (160 atoms): 118 s on 32 vCPUs (AMD EPYC 9755).", "r²SCAN relaxation between two leads, in our DFT code, 2 runs (53 to 209 atoms): 16 to 26 s each on one H100.", "r²SCAN transmission in our DFT code, 3 runs (78 to 313 atoms): 100 to 576 s each on one H100.", "PBEsol transmission in our DFT code, 2 runs (78 to 313 atoms): 102 to 626 s each on one H100.", "LAK transmission in our DFT code (313 atoms): 1,007 s on one H100.", "PBEsol+SOC transmission in our DFT code, 3 runs (78 to 313 atoms): 405 to 5,320 s each on one H100.", "LAK transmission in our DFT code, 2 runs (78 to 79 atoms): 1,147 to 2,122 s each on 32 vCPUs (AMD EPYC, AMD EPYC 9755).", "r²SCAN relaxation of a bicrystal and its third vector, in our DFT code, 2 runs (40 to 41 atoms): 26 to 98 s each on 16 vCPUs (AMD EPYC, Intel Xeon 6975P-C).", "PBEsol transmission in our DFT code (79 atoms): 2,390 s on 32 vCPUs (Intel Xeon)."]}